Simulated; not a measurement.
{"formula": "K2Ce2S5", "space_group": "Cmce", "property": "magnetic ground state among collinear orders", "method": {"name": "r²SCAN+rVV10", "program": "dft", "known_error": "On compounds of Ce, Yb and the actinides in our tests, it told rightly whether a magnet has a net moment or is an antiferromagnet in 29 of 41, and gave moments to 30 of 43 that have no magnetic order."}, "notes": ["r²SCAN leaves the 4f electron of trivalent Ce at the Fermi level, which can make an insulator a metal. A partly filled 4f shell has several states in r²SCAN, and a calculation can end in one that is up to 0.1 eV per atom above the lowest."], "caution": "Some of these results are doubtful; see the notes after them.", "structure": {"cell": {"a": 15.217, "b": 7.684, "c": 7.688}, "sites": [["K", "8d", 0.2058, 0, 0], ["Ce", "8f", 0, 0.1651, 0.3351], ["S", "4a", 0, 0, 0], ["S", "16g", 0.1139, 0.1453, 0.6449]], "relaxed_in": "r²SCAN+rVV10", "starting_structure": "a calculated one from the Alexandria database"}, "values": {"magnetic_order": "none", "kind_of_order_is_decided_in_this_method": true, "net_moment_μB_per_formula_unit": 0.0}, "ground_state": {"method": "r²SCAN+rVV10", "program": "dft", "energy_above_hull_meV_per_atom": 41}, "notes_on_the_results": {"notes": ["No moments survive from a start with parallel spins.", "At its size, the gap in r²SCAN+rVV10 is typically 20 to 40% too narrow, by our tests, and can be under half the real one.", "Its Ce comes out tetravalent, with no moment, which is doubtful in a compound without N, O, F or Cl: in our tests Ce was trivalent in all 30 such compounds that had a gap and a measured structure, though most of their formulas ask for that. So the real crystal, if it exists, may have moments on Ce, and then a narrower gap or none, whatever the method's usual error."]}}